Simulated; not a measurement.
{"formula": "Ta3Zn2N", "space_group": "P4_132", "property": "plasma frequency and Fermi velocity", "method": {"name": "r²SCAN", "program": "The DFT code and BoltzTraP2 26.3.1", "known_error": "In our tests on 28 metals, its plasma frequencies missed the measured ones by 13% in the median and were mostly too high, most of all in the magnets Fe and FeSn, at 1.7 and 2.6 times the measured."}, "notes": ["BoltzTraP2 interpolated the bands from 408 irreducible k-points. The sums over the Fermi surface are at 300 K, without spin–orbit coupling. The plasma frequency is Drude's, unscreened. All electrons are taken to have one mean free path λ, which isn't calculated. Correlations that make electrons heavier are left out."], "structure": {"cell": {"a": 6.949}, "sites": [["Ta", "12d", 0.125, 0.2068, 0.4568], ["Zn", "8c", 0.0713, 0.0713, 0.0713], ["N", "4a", 0.375, 0.375, 0.375]], "relaxed_in": "r²SCAN", "starting_structure": "a calculated one from the Alexandria database"}, "values": {"plasma_frequency_eV": 1.83, "rms_fermi_velocity_1e5_m_per_s": 3.42, "resistivity_times_mean_free_path_1e-16_ohm_m2": 51.5}, "ground_state": {"method": "r²SCAN", "program": "dft", "energy_above_hull_meV_per_atom": 14, "magnetic_order": "none"}, "notes_on_the_results": {"notes": ["On their own k-mesh, these sums have 0.15 states per eV and atom at the Fermi level."]}, "run_times": {"this_property": ["r²SCAN single point with band energies, 9 runs (24 atoms, 128 k-points): from 16 s (bands at 19 k-points) to 1.8 min (bands at 320 k-points) on 16 vCPUs (AMD EPYC), summing to 10 min.", "BoltzTraP2, band interpolation and Boltzmann transport, 5 runs (24 atoms, 8 bands): from 3 s (19 irreducible k-points) to 11 s (408 irreducible k-points) on 4 vCPUs (AMD EPYC), summing to 24 s.", "Together these used 2.8 vCPU-hours."]}}